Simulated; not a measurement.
{"formula": "NiSnSb", "space_group": "Pmn2_1", "property": "plasma frequency and Fermi velocity", "method": {"name": "r²SCAN", "program": "The DFT code and BoltzTraP2 26.3.1", "known_error": "In our tests on 28 metals, its plasma frequencies missed the measured ones by 13% in the median and were mostly too high, most of all in the magnets Fe and FeSn, at 1.7 and 2.6 times the measured."}, "notes": ["BoltzTraP2 interpolated the bands from 280 irreducible k-points. The sums over the Fermi surface are at 300 K, without spin–orbit coupling. The plasma frequency is Drude's, unscreened. All electrons are taken to have one mean free path λ, which isn't calculated. Correlations that make electrons heavier are left out.", "The remaining notes are on the crystal's structure and ground state.", "r²SCAN puts grey tin, the reference for Sn, about 0.1 eV per atom too far below white tin, the metal (against the real difference in Mehl et al., arXiv:2010.07168). So a metal's formation energy can be about 0.1 eV too high for each Sn atom, as our fit to measured intermetallics also finds, with a wide scatter. That changes its energy above the hull only where elemental Sn is a competing phase."], "values": {"plasma_frequency_eV": 5.1, "rms_fermi_velocity_1e5_m_per_s": 8.53, "resistivity_times_mean_free_path_1e-16_ohm_m2": 16.8, "lowest_plasma_frequency_eV": 3.29, "highest_plasma_frequency_eV": 6.41, "resistivity_times_mean_free_path_along_best_axis_1e-16_ohm_m2": 10.3, "resistivity_times_mean_free_path_along_worst_axis_1e-16_ohm_m2": 38.8}, "structure": {"cell": {"a": 3.569, "b": 5.374, "c": 6.513}, "sites": [["Ni", "2a", 0, 0.2386, 0], ["Sn", "2a", 0, 0.4594, 0.3519], ["Sb", "2a", 0, 0.046, 0.6436]], "relaxed_in": "r²SCAN", "starting_structure": "a calculated one from the Alexandria database"}, "ground_state": {"method": "r²SCAN", "program": "dft", "energy_above_hull_meV_per_atom": 36, "magnetic_order": "none"}, "notes_on_the_results": {"notes": ["The plasma frequency is 6.41 eV along a, 5.10 along b and 3.29 along c, with a root mean square of 5.10. On their own k-mesh, these sums have 0.28 states per eV and atom at the Fermi level.", "The resistivity times λ is 10.3 × 10⁻¹⁶ Ω m² along a, 18.0 along b and 38.8 along c, with a harmonic mean of 16.8."]}, "run_times": {"this_property": ["r²SCAN single point with band energies (6 atoms, 360 k-points, bands at 105 k-points): 20 s on 4 vCPUs (AMD EPYC).", "r²SCAN single point with band energies, 2 runs (6 atoms, 360 k-points): 11 s (bands at 280 k-points) and 11 s (bands at 320 k-points) on 16 vCPUs (AMD EPYC).", "BoltzTraP2, band interpolation and Boltzmann transport, 2 runs (6 atoms, 6 bands): 8 s (280 irreducible k-points) and 9 s (105 irreducible k-points) on 4 vCPUs (AMD EPYC).", "Together these used 8.3 vCPU-minutes."]}}